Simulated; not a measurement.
{"formula": "SrIrV2O8", "space_group": "P-3m1", "property": "orbital make-up of the electronic states", "method": {"name": "r²SCAN, with Löwdin's projections of the states", "program": "Our DFT code (and our DFT code for the ground state's spin–orbit coupling)", "known_error": "In our tests on 61 crystals, our DFT code and VASP agreed within 0.05 eV on a centre and 1 point on a share nine times in ten, but another choice of orbitals often changes a share by 10 to 60% of itself, and typically moves a centre by 0.1 eV, or by 0.3 for an early metal's d and 0.7 for a metal's p."}, "notes": ["Our DFT code projects the states on free atoms' orbitals, made orthogonal by Löwdin's method, and our own script averages over energy, so counts and shares are approximate.", "A shell's centre is the mean energy of the middle 80% of its filled states, over all its element's atoms, and its marks are the means around their 10% and 90% points. Its count includes its share of the bonds, so a formally empty shell has one too.", "What a shell has below the lowest energy that is counted, as in the 2s bands of N, O and F, is left out, so its count can be short.", "Energies are from the Fermi level, and states are counted down to −12 eV. A shell may have gaps between its marks, so its centre is a mean and needn't be a level. Weight in a distant band can pull a mark far out, and the centre too.", "Densities of states are of both spins, and are converged to about 5%, except beside narrow peaks and in dips. Those at the Fermi level are averaged over about 0.1 eV, so beside a steep edge they take in its tail.", "The rest of the states lies in shells that aren't named, such as most elements' outer s, or in no orbital, as between the atoms. Most metals' empty p shells aren't projected on, so their neighbours' counts and shares take in part of that weight.", "The empty d shell of Sr is projected on for the shares, and not for the counts.", "The d shell of Sr is wide enough to take in part of the neighbours' states, so its weight at the Fermi level can be too high.", "These states are calculated without spin–orbit coupling, which would split Ir 5d.", "The remaining notes are on the crystal's structure and ground state.", "Without a U, r²SCAN can turn an insulating oxide or halide with moments into a metal.", "The magnetic orders were compared without spin–orbit coupling, which is strong on Ir, and can change which is lowest.", "r²SCAN can give a metal moments that are too large, or that the real one lacks, and can choose the wrong order."], "caution": "The crystal's structure or ground state is in some doubt; see the notes after the results.", "values": {"filled_shells": {"Ir 5d": {"electrons_per_atom": 6.5, "centre_eV": -3.77, "lower_mark_eV": -7.3, "upper_mark_eV": -0.2}, "V 3d": {"electrons_per_atom": 3.0, "centre_eV": -4.38, "lower_mark_eV": -6.6, "upper_mark_eV": -2.1}, "O 2p": {"electrons_per_atom": 4.8, "centre_eV": -3.79, "lower_mark_eV": -6.5, "upper_mark_eV": -1.8}}, "states_at_the_fermi_level_per_eV_per_atom": null, "mean_states_per_eV_per_atom_in_ranges_from_the_fermi_level": {"−1.5 to 0 eV": 0.28, "−0.3 to 0 eV": 0.47, "0 to 0.3 eV": 0.18, "0 to 1.5 eV": 0.055}, "shares_at_the_fermi_level_percent": {"Ir 5d": 52, "O 2p": 38, "V 3d": 7, "Sr 4d": 1, "the rest": 2}, "states_at_the_fermi_level_per_eV_per_atom_of_its_element": null}, "structure": {"cell": {"a": 5.507, "c": 6.731}, "sites": [["Sr", "1a", 0, 0, 0], ["Ir", "1b", 0, 0, 0.5], ["V", "2d", "1/3", "2/3", 0.2427], ["O", "2d", "1/3", "2/3", 0.9987], ["O", "6i", 0.1602, 0.8398, 0.3194]], "relaxed_in": "r²SCAN", "starting_structure": "a calculated one from the Alexandria database"}, "ground_state": {"method": "r²SCAN", "program": "Our DFT code, and our DFT code for spin–orbit coupling, in r²SCAN's locally collinear form", "energy_above_hull_meV_per_atom": 81, "magnetic_order": "antiferromagnetic", "kind_of_order_is_decided_in_this_method": false}, "notes_on_the_results": {"notes": ["No value is given for the states at the Fermi level, since the states vary too steeply with energy there for an average to describe them.", "Within 1.5 eV of the Fermi level the density of states, per eV and atom and averaged over about 0.1 eV, is highest (0.83) at −0.35 eV. It stays above half of that from −0.47 to −0.03 eV. Within 1.5 eV of the Fermi level it is lowest (0.000) at +1.25 eV.", "The remaining notes are on the crystal's structure and ground state.", "The magnetic order is undecided, since the lowest states are too close to rank with confidence.", "A distortion to a lower symmetry strains the crystal by up to 0.2% and shifts atoms by up to 0.02 Å, which is averaged out in the structure that is given.", "The ground state's Fermi level lies about 0.4 eV below a gap of about 1.6 eV, with 2 holes between them for every 24 atoms.", "Spin–orbit coupling takes the ground state's largest spin moment from 0.43 to 0.12 μB.", "The run with the coupling was started afresh, and also from larger moments. The starts ended within 0.1 meV per atom of each other, and the first is given. The spins' common axis was held where it started, and another may be lower in energy.", "With spin–orbit coupling, Ir's spin density can point many ways within each atom, and r²SCAN has no unique form for that. The run with it takes the locally collinear form, which follows the spin's direction at each point. The gap and Ir's spin can depend strongly on that choice, and on the code. The projected form, which is our DFT code's default and takes only the spin along one axis, tends to give narrower gaps, and the multicollinear form wider ones. None is known to be the most accurate."]}, "run_times": {"this_property": ["Our DFT code, r²SCAN single point with density of states, 2 runs (24 atoms, 192 k-points, 980-point k-mesh for the density of states, spin-polarised): 3.2 min each on 16 vCPUs (AMD EPYC).", "Of these, the runs added for the analysis of the shells (methods run: r²SCAN) used 51 vCPU-minutes.", "Of these, the runs added for the analysis of the Fermi level (methods run: r²SCAN) used 51 vCPU-minutes.", "A calculation may also rest on runs that weren't added for it."]}}